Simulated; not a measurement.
{"formula": "Ni7Pt5", "space_group": "P2", "property": "electric field gradients and quadrupole couplings", "method": {"name": "r²SCAN", "program": "our DFT code", "known_error": "These runs use our DFT code's usual PAW data, as the ground state did."}, "notes": ["The gradients are for atoms at rest. Vzz is the tensor's principal value of largest size. A coupling is the size of eQVzz/h, for the isotope's tabulated quadrupole moment Q (Stone, IAEA, INDC(NDS)-0833, 2021). A site's number counts its element's sites in the structure's order.", "Spin–orbit coupling is left out, which can move the gradients at and beside Pt. In our tests it moved some heavy elements' by next to nothing, and Bi's in Bi₂Se₃ by over half.", "The gradients are those of the magnetic state, whose order, uneven filling of the orbitals or slight distortion can give a site a gradient or an asymmetry that the structure's symmetry forbids. Where it makes a site's atoms differ, the largest is given. An NQR line leaves out the hyperfine field of that order, which would split it.", "The remaining notes are on the crystal's structure and ground state.", "r²SCAN can give a metal moments that are too large, or that the real one lacks, and can choose the wrong order."], "caution": "Some of these results are doubtful; see the notes after them.", "values": {"sites": {"Ni1": {"Vzz_1e21_V_per_m2": -2.28, "asymmetry": 0.22, "isotope": "61Ni", "quadrupole_coupling_size_MHz": 8.93, "highest_NQR_line_MHz": 4.5}, "Ni2": {"Vzz_1e21_V_per_m2": -2.7, "asymmetry": 0.34, "isotope": "61Ni", "quadrupole_coupling_size_MHz": 10.6, "highest_NQR_line_MHz": 5.39}, "Ni3": {"Vzz_1e21_V_per_m2": -2.6, "asymmetry": 0.1, "isotope": "61Ni", "quadrupole_coupling_size_MHz": 10.2, "highest_NQR_line_MHz": 5.09}, "Ni4": {"Vzz_1e21_V_per_m2": -2.31, "asymmetry": 0.48, "isotope": "61Ni", "quadrupole_coupling_size_MHz": 9.06, "highest_NQR_line_MHz": 4.7}, "Ni5": {"Vzz_1e21_V_per_m2": -2.21, "asymmetry": 0.22, "isotope": "61Ni", "quadrupole_coupling_size_MHz": 8.66, "highest_NQR_line_MHz": 4.36}, "Ni6": {"Vzz_1e21_V_per_m2": null}, "Ni7": {"Vzz_1e21_V_per_m2": 1.2, "asymmetry": 0.45, "isotope": "61Ni", "quadrupole_coupling_size_MHz": 4.68, "highest_NQR_line_MHz": 2.42}, "Pt1": {"Vzz_1e21_V_per_m2": -6.0, "asymmetry": 0.18, "Vzz_axis": "at 90° to its shortest bond (to Ni)"}, "Pt2": {"Vzz_1e21_V_per_m2": -3.3, "asymmetry": 0.37, "Vzz_axis": "along c"}, "Pt3": {"Vzz_1e21_V_per_m2": -1.72, "asymmetry": 0.09, "Vzz_axis": "at 90° to its shortest bond (to Ni)"}, "Pt4": {"Vzz_1e21_V_per_m2": -2.13, "asymmetry": 0.85, "Vzz_axis": "at 90° to its shortest bond (to Ni)"}, "Pt5": {"Vzz_1e21_V_per_m2": 1.97, "asymmetry": 0.76, "Vzz_axis": "at 90° to its shortest bond (to Ni)"}}}, "structure": {"cell": {"a": 4.533, "b": 7.908, "c": 4.588, "beta": 110.17}, "sites": [["Ni", "1a", 0, 0, 0], ["Ni", "1a", 0, 0.3265, 0], ["Ni", "1a", 0, 0.6677, 0], ["Ni", "1b", 0, 0.4968, 0.5], ["Ni", "1b", 0, 0.8305, 0.5], ["Ni", "1c", 0.5, 0.1642, 0], ["Ni", "1d", 0.5, 0.9969, 0.5], ["Pt", "1b", 0, 0.1523, 0.5], ["Pt", "1c", 0.5, 0.4954, 0], ["Pt", "1c", 0.5, 0.8461, 0], ["Pt", "1d", 0.5, 0.3241, 0.5], ["Pt", "1d", 0.5, 0.6712, 0.5]], "relaxed_in": "r²SCAN", "starting_structure": "a calculated one from the Alexandria database"}, "ground_state": {"method": "r²SCAN", "program": "our DFT code", "energy_above_hull_meV_per_atom": 23, "magnetic_order": "ferromagnetic"}, "notes_on_the_results": {"notes": ["In 10²¹ V/m², Vzz comes out as +0.8 (asymmetry 0.36) at Ni6. That isn't given as a value, since it changes much with the k-points.", "At Pt2, a coarser mesh of k-points changes the gradient by 6%.", "At Pt3, a coarser mesh of k-points changes the gradient by 14%.", "At Pt4, a coarser mesh of k-points changes the gradient by 11%.", "At Pt5, a coarser mesh of k-points changes the gradient by 10%.", "By Löwdin's projections in our DFT code, Pt1's d orbitals hold 9.07 electrons, and dxy + dx²−y² − (dxz + dyz)/2 − dz² is +0.05, with z along the axis of Vzz; Pt2's d orbitals hold 9.03 electrons, and dxy + dx²−y² − (dxz + dyz)/2 − dz² is +0.08, with z along the axis of Vzz; Pt4's d orbitals hold 9.00 electrons, and dxy + dx²−y² − (dxz + dyz)/2 − dz² is +0.02, with z along the axis of Vzz. These counts move charge from anions to cations, so they compare only between sites with like neighbours, and to about 0.03 electron. A positive imbalance makes Vzz more positive, but uneven p orbitals, which aren't counted, often outweigh it.", "The gradient at Pt1, Pt2, Pt3, Pt4 and Pt5 is what is left of large parts that cancel.", "The gradient at Ni1, Ni2, Ni3, Ni4, Ni5 and Ni7 is less sure than the known error says. In our repeats of gradients over 0.3 × 10²¹ V/m² that passed our other checks, our DFT code's and VASP's sizes differed by over a quarter at 17 of 48 sites of Ni, against 4% of the sites of most other elements.", "At Ni1, Ni2, Ni3, Ni4, Ni5 and Ni7, a coarser mesh of k-points may change the gradient by up to a quarter, or by 0.04 × 10²¹ V/m² where it is small.", "We haven't compared a gradient at Pt1, Pt2, Pt3, Pt4 and Pt5 with measurement, so the known error doesn't cover it.", "Where the asymmetry is near 1, Vzz's sign and axis say little."]}, "run_times": {"this_property": ["Our DFT code, r²SCAN single point with electric field gradients (12 atoms, 1,152 k-points, spin-polarised): 10 min on 16 vCPUs (Intel Xeon).", "Our DFT code, r²SCAN single point with electric field gradients on a coarser k-mesh as a check (12 atoms, 600 k-points, spin-polarised): 1.7 min on 16 vCPUs (Intel Xeon).", "Our DFT code, r²SCAN single point (12 atoms, 600 k-points, spin-polarised): 3.8 min on 16 vCPUs (AMD EPYC).", "Together these used 4.2 vCPU-hours."]}}